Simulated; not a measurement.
{"formula": "DyFe2Ge2", "space_group": "I4/mmm", "property": "magnetic ordering temperature, exchange couplings and magnons", "method": {"name": "r²SCAN linear response, with a classical Monte Carlo", "program": "Our DFT code and UppASD 6.0.2"}, "notes": ["The spins are turned slightly, with all the electrons free to relax, and the energy is mapped on E = −Σ J e·e over pairs of unit vectors, so a positive J favours parallel spins.", "The Curie–Weiss temperature is much rougher than an ordering temperature, and can have the wrong sign where couplings compete.", "A coupling's neighbours are the number of such pairs that an atom of its first site has, on average.", "The remaining notes are on the crystal's structure and ground state.", "Dy is calculated as trivalent, with its 4f electrons held in the core, so their moment and levels are left out. Its PAW file is pslibrary's, regenerated with an added f projector that was set by agreement with VASP.", "r²SCAN can give a metal moments that are too large, or that the real one lacks, and can choose the wrong order."], "structure": {"cell": {"a": 3.91, "c": 10.864}, "sites": [["Dy", "2a", 0, 0, 0], ["Fe", "4d", 0, 0.5, 0.25], ["Ge", "4e", 0, 0, 0.386]], "relaxed_in": "r²SCAN", "starting_structure": "a measured one from the Crystallography Open Database"}, "values": {"curie_temperature_without_4f_moments_K": 1040, "mean_field_temperature_without_4f_moments_K": 1670, "curie_weiss_temperature_without_4f_moments_K": 1670, "model_keeps_the_order": true, "magnon_bandwidth_meV": 672, "spin_wave_stiffness_meV_Å2": 479, "exchange_stiffness_pJ_per_m": 12, "mean_spins_with_what_they_induce_μB": {"Fe": 2.64}, "chief_couplings": [{"pair": "Fe–Fe", "distance_Å": 2.76, "neighbours": 4, "J_meV": 99.7}, {"pair": "Fe–Fe", "distance_Å": 3.91, "neighbours": 4, "J_meV": -0.7}, {"pair": "Fe–Fe", "distance_Å": 5.43, "neighbours": 2, "J_meV": -4.5}, {"pair": "Fe–Fe", "distance_Å": 5.53, "neighbours": 4, "J_meV": 4.7}, {"pair": "Fe–Fe", "distance_Å": 6.09, "neighbours": 8, "J_meV": -1.8}, {"pair": "Fe–Fe", "distance_Å": 6.69, "neighbours": 4, "J_meV": 9.4}, {"pair": "Fe–Fe", "distance_Å": 6.69, "neighbours": 4, "J_meV": 6.0}]}, "measured": ["The measured magnetic order of its Dy atoms is antiferromagnetic, down to 1.8 K, by magnetisation and heat capacity, on a single crystal (Avila et al., arXiv:cond-mat/0305173, 2003). The calculation holds the 4f electrons of Dy in the core, and so leaves out their moments.", "The measured Néel temperature of its Dy atoms is 2.1 K, by magnetisation and heat capacity, on a single crystal (Avila et al., arXiv:cond-mat/0305173, 2003). The calculation holds the 4f electrons of Dy in the core, and so leaves out their moments.", "A real order can be non-collinear, or repeat over a longer distance than any of the few arrangements that are calculated."], "ground_state": {"method": "r²SCAN", "program": "our DFT code", "energy_above_hull_meV_per_atom": 0, "magnetic_order_without_4f_moments": "ferromagnetic"}, "notes_on_the_results": {"notes": ["In this calculation it is a metal. The 4f spins of Dy are left out, since those electrons are held in the core. So these results are for the other spins alone. In the real crystal the 4f spins couple to those, which can change the order, its temperature and its magnons, most where the other spins' own couplings are weak.", "All of one atom's couplings add up to: Fe +431 meV. The model fades them out between 12 and 24 Å, and each sum is of the faded ones, though the chief couplings are given whole.", "In the model this order is stable against every small turn, so no spiral, canting or other order lies lower.", "The magnons are from linear spin-wave theory without anisotropy. Their stiffness is the geometric mean of three principal values that run from 310 to 600 meV Å². The higher magnons would be broadened by the electrons' spin flips.", "The response is on a k-mesh of 1,125 points, with a smearing of 0.1 eV.", "A metal's distant couplings converge slowly. In our test on 142 metals of up to 16 atoms, by the force theorem, a k-mesh 1.5 times as fine, with the couplings faded out by 36 Å, changed the mean-field temperature by a median 1%. It changed those stiffnesses and magnon speeds that we would give as values by a median 3%, and one in ten by over 14%, and it reversed the order's stability against small turns in 9 of the metals."]}, "run_times": {"this_property": ["Our DFT code, r²SCAN single point (5 atoms, 200 k-points, spin-polarised, light settings): 8 s on 4 vCPUs (AMD EPYC).", "Our DFT code, r²SCAN single point with exchange couplings (5 atoms, 1,125 k-points, spin-polarised): 4.8 min on 4 vCPUs (Intel Xeon).", "UppASD, classical Heisenberg Monte Carlo temperature scan with the model's ground state and spin waves (2 spins and 1,400 couplings per cell, supercells of some thousands of spins): 4.5 min on 4 vCPUs (AMD EPYC).", "Together these used 38 vCPU-minutes."]}}